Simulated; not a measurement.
{"formula": "Ca2ScRhO6", "space_group": "P2_1/c", "property": "electric field gradients and quadrupole couplings", "method": {"name": "r²SCAN", "program": "dft", "known_error": "In our tests on 74 crystals, none a known magnet or with a U, 83 quadrupole couplings lay typically 10% from the measured ones, but small ones can be far off, and in four salts with nearly degenerate d orbitals Fe's Mössbauer splittings were mostly 1.6 to 3 times too large."}, "notes": ["The gradients are for atoms at rest. Vzz is the tensor's principal value of largest size. A coupling is the size of eQVzz/h, for the isotope's tabulated quadrupole moment Q (Stone, IAEA, INDC(NDS)-0833, 2021). A site's number counts its element's sites in the structure's order.", "The gradients are those of the magnetic state, whose order, uneven filling of the orbitals or slight distortion can give a site a gradient or an asymmetry that the structure's symmetry forbids. Where it makes a site's atoms differ, the largest is given. An NQR line leaves out the hyperfine field of that order, which would split it.", "The remaining notes are on the crystal's structure and ground state.", "Without a U, r²SCAN can turn an insulating oxide or halide with moments into a metal.", "r²SCAN can give a metal moments that are too large, or that the real one lacks, and can choose the wrong order."], "caution": "Some of these results are doubtful; see the notes after them.", "values": {"sites": {"Ca": {"Vzz_1e21_V_per_m2": -2.17, "asymmetry": 0.06, "isotope": "43Ca", "quadrupole_coupling_size_MHz": 2.14, "highest_NQR_line_MHz": 0.459}, "Sc": {"Vzz_1e21_V_per_m2": -0.71, "asymmetry": 0.29, "Vzz_axis": "at 21° to its shortest bond (to O)", "isotope": "45Sc", "quadrupole_coupling_size_MHz": 3.78, "highest_NQR_line_MHz": 0.804}, "Rh": {"Vzz_1e21_V_per_m2": 1.02, "asymmetry": 0.28}, "O1": {"Vzz_1e21_V_per_m2": 7.84, "asymmetry": 0.13, "isotope": "17O", "quadrupole_coupling_size_MHz": 4.86, "highest_NQR_line_MHz": 1.45}, "O2": {"Vzz_1e21_V_per_m2": 7.47, "asymmetry": 0.29, "isotope": "17O", "quadrupole_coupling_size_MHz": 4.63, "highest_NQR_line_MHz": 1.37}, "O3": {"Vzz_1e21_V_per_m2": 7.66, "asymmetry": 0.3, "isotope": "17O", "quadrupole_coupling_size_MHz": 4.74, "highest_NQR_line_MHz": 1.4}}}, "structure": {"cell": {"a": 5.427, "b": 5.593, "c": 9.44, "beta": 124.74}, "sites": [["Ca", "4e", 0.2632, 0.0546, 0.7498], ["Sc", "2a", 0, 0, 0], ["Rh", "2d", 0.5, 0, 0.5], ["O", "4e", 0.1657, 0.0282, 0.2581], ["O", "4e", 0.2572, 0.6966, 0.0472], ["O", "4e", 0.3572, 0.2118, 0.0498]], "relaxed_in": "r²SCAN", "starting_structure": "a calculated one from the Alexandria database"}, "ground_state": {"method": "r²SCAN", "program": "dft", "energy_above_hull_meV_per_atom": 9, "magnetic_order": "ferromagnetic"}, "notes_on_the_results": {"notes": ["At Ca, Rh, O1, O2 and O3, a coarser mesh of k-points may change the gradient by up to a quarter, or by 0.04 × 10²¹ V/m² where it is small.", "The remaining notes are on the crystal's structure and ground state.", "The ground state leaves out spin–orbit coupling, which is strong on Rh, and can change or remove the moments, and with them the order and any gap."]}, "run_times": {"this_property": ["r²SCAN single point with electric field gradients, 2 runs (20 atoms, spin-polarised): 59 s (378 k-points) and 1.9 min (768 k-points) on 16 vCPUs (AMD EPYC)."]}}